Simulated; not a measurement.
{"formula": "Y3Ni3Al", "space_group": "Cmcm", "property": "orbital make-up of the electronic states", "method": {"name": "r²SCAN, with Löwdin's projections of the states", "program": "our DFT code", "known_error": "In our tests on 61 crystals, our DFT code and VASP agreed within 0.05 eV on a centre and 1 point on a share nine times in ten, but another choice of orbitals often changes a share by 10 to 60% of itself, and typically moves a centre by 0.1 eV, or by 0.3 for an early metal's d and 0.7 for a metal's p."}, "notes": ["Our DFT code projects the states on free atoms' orbitals, made orthogonal by Löwdin's method, and our own script averages over energy, so counts and shares are approximate.", "A shell's centre is the mean energy of the middle 80% of its filled states, over all its element's atoms, and its marks are the means around their 10% and 90% points. Its count includes its share of the bonds, so a formally empty shell has one too.", "Energies are from the Fermi level, and states are counted down to −12 eV, or −17 for Y 4d and Al 3p. A shell may have gaps between its marks, so its centre is a mean and needn't be a level. Weight in a distant band can pull a mark far out, and the centre too.", "Densities of states are of both spins, and are converged to about 5%, except beside narrow peaks and in dips. Those at the Fermi level are averaged over about 0.1 eV, so beside a steep edge they take in its tail.", "The rest of the states lies in shells that aren't named, such as most elements' outer s, or in no orbital, as between the atoms. Most metals' empty p shells aren't projected on, so their neighbours' counts and shares take in part of that weight.", "The d shell of Y is wide enough to take in part of the neighbours' states, so its weight in the filled states and at the Fermi level can be too high."], "values": {"filled_shells": {"Y 4d": {"electrons_per_atom": 2.1, "centre_eV": -2.05, "lower_mark_eV": -4.2, "upper_mark_eV": -0.3}, "Ni 3d": {"electrons_per_atom": 8.9, "centre_eV": -1.99, "lower_mark_eV": -2.8, "upper_mark_eV": -1.0}, "Al 3p": {"electrons_per_atom": 2.5, "centre_eV": -2.57, "lower_mark_eV": -4.8, "upper_mark_eV": -0.3}}, "states_at_the_fermi_level_per_eV_per_atom": 0.76, "mean_states_per_eV_per_atom_in_ranges_from_the_fermi_level": {"−1.5 to 0 eV": 0.93, "−0.3 to 0 eV": 0.82, "0 to 0.3 eV": 0.74, "0 to 1.5 eV": 0.89}, "shares_at_the_fermi_level_percent": {"Y 4d": 40, "Ni 3d": 30, "Al 3p": 16, "the rest": 13}, "states_at_the_fermi_level_per_eV_per_atom_of_its_element": {"Y 4d": 0.72, "Ni 3d": 0.54, "Al 3p": 0.87}}, "structure": {"cell": {"a": 4.077, "b": 9.974, "c": 13.175}, "sites": [["Y", "4c", 0, 0.0038, 0.25], ["Y", "8f", 0, 0.2872, 0.1043], ["Ni", "4c", 0, 0.7023, 0.25], ["Ni", "8f", 0, 0.4243, 0.5885], ["Al", "4a", 0, 0, 0]], "relaxed_in": "r²SCAN", "starting_structure": "a calculated one, made by putting other elements into a structure from the Materials Project or the Crystallography Open Database and relaxing it with the learned potential PET-OMat"}, "ground_state": {"method": "r²SCAN", "program": "our DFT code", "energy_above_hull_meV_per_atom": 8, "magnetic_order": "none"}, "notes_on_the_results": {"notes": ["Within 1.5 eV of the Fermi level the density of states, per eV and atom and averaged over about 0.1 eV, is highest (1.99) at the lower end of that range. Within 1.5 eV of the Fermi level it is lowest (0.65) at −0.60 eV."]}, "run_times": {"this_property": ["Our DFT code, r²SCAN single point with density of states (14 atoms, 300 k-points, 1,445-point k-mesh for the density of states): 58 s on 16 vCPUs (AMD EPYC)."]}}